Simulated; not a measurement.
{"formula": "BaAs2", "space_group": "Pc", "property": "point defect", "of": {"defect": "Ba vacancy", "site": ["Ba", "2a", 0.5516, 0.4163, 0.2027]}, "method": {"name": "r²SCAN+rVV10 supercell at one k-point, searched from several starting structures in PBEsol, corrected for its size, and set against HSE06's band edges", "program": "VASP 6.6.1, with our DFT code for the band edges and the permittivity, and pydefect 0.10.1 for the correction", "known_error": "This sort of defect wasn't checked systematically, but donors' levels deeper than 0.1 eV were 0.4 eV from measured ones on average, and anion vacancies' 0.6 eV; formation energies were 0.5 eV off for Schottky and Frenkel pairs, nearly all in halides, and a like calculation of neutral oxygen vacancies was 0.8 eV off."}, "notes": ["Two or more of the vacancy's holes can bond the anions around it in many ways, and the search began from few of those. In our tests on cations' vacancies a wider one lowered some states by over 1 eV, and changed the stable charges of 25 of 38, mostly by adding a positive one low in the gap. So at the charges that hold that many holes the energy may be too high, and a stable charge or a level may be missing or wrong. Whether a charge more positive than −1 is stable isn't known, since that turns on an energy that this method can't give."], "caution": "Some of these results are doubtful; see the notes after them.", "values": {"host_band_gap_eV": 0.82, "stable_charges": [-1, -2], "further_charges_may_be_stable": true, "transition_levels": [{"charges": "-1/-2", "above_valence_band_eV": null, "below_conduction_band_eV": null}], "formation_energy_with_fermi_level_at_valence_band_top_eV": {"-1": null, "-2": 1.98}, "formation_energy_with_fermi_level_in_mid_gap_eV": 1.16, "growth_for_these_energies": {"favours_the_defect": "most", "chemical_potentials_from_elements_at_0_K_eV": {"Ba": -2.57}, "in_equilibrium_with": ["solid BaAs₃ from the Materials Project"]}, "opposite_growth": {"chemical_potentials_from_elements_at_0_K_eV": {"Ba": -2.53}, "in_equilibrium_with": ["solid Ba₃As₄ (structure by analogy)"], "adds_to_formation_energy_eV": 0.04}}, "structure": {"cell": {"a": 6.58, "b": 12.606, "c": 8.099, "beta": 127.96}, "sites": [["Ba", "2a", 0, 0.0771, 0], ["Ba", "2a", 0.2791, 0.2741, 0.5697], ["Ba", "2a", 0.5516, 0.4163, 0.2027], ["As", "2a", 0.1051, 0.4885, 0.2394], ["As", "2a", 0.4305, 0.0777, 0.9055], ["As", "2a", 0.5727, 0.1083, 0.4622], ["As", "2a", 0.7189, 0.155, 0.2526], ["As", "2a", 0.8529, 0.3439, 1.0026], ["As", "2a", 0.898, 0.3467, 0.7138]], "relaxed_in": "r²SCAN+rVV10", "starting_structure": "a measured one from the Crystallography Open Database"}, "ground_state": {"method": "r²SCAN+rVV10", "program": "our DFT code", "energy_above_hull_meV_per_atom": 0, "magnetic_order": "none"}, "notes_on_the_results": {"notes": ["Charges from +2 to −2 were calculated, in a supercell of 54 atoms whose images lie 10.4 Å apart. There, at one mean-value k-point, away from Γ, VASP relaxed ten defect structures with PBEsol, and then, with r²SCAN+rVV10, the best at each charge that the defect held. A relaxation stops, often at its first step in the second functional, once it is predicted to gain under 4 meV more in the first or 8 meV in the second, and that gain is counted. One that runs out of steps may have up to 50 meV left. The size correction (after Kumagai and Oba) uses a static permittivity of 16 to 22 by axis. Of three sites it is on the one that is lowest at a charge of 0, by 0.07 and 0.73 eV in PBEsol. Its other charges were started only there, and on another site its levels may differ.", "Aligned by the mean electrostatic potential, HSE06's valence-band top lies 0.19 eV below r²SCAN+rVV10's, and its conduction-band bottom 0.13 eV above r²SCAN+rVV10's, whose gap is 0.50 eV with the supercell's settings. Unless it is said below, a deep level stays put while those edges move, so its depth changes by that edge's shift.", "The level (−1/−2) isn't settled: at a charge of −1, its hole might trap itself in so polar a crystal, and no distortion that would trap it was calculated. It isn't known whether the defect can turn positive.", "At a charge of −2, its 11 nearest As (at first 3.25 to 3.93 Å away) move by up to 0.2 Å outwards and 0.1 Å inwards.", "These further numbers aren't settled. With a calculated band mass of 0.95 free-electron masses, a hydrogen-like model would bind the hole at a charge of −1 by roughly 0.13 eV.", "These numbers aren't settled, and are only for information. With the Fermi level at the valence-band top, the formation energy came out at 1.82 eV or less at a charge of 0 and 1.85 eV or less at −1. A bound isn't a run's energy, but that of the next charge with a weakly bound carrier added.", "The remaining notes are on the crystal's structure and ground state.", "At its size, the gap in r²SCAN+rVV10 is typically 20 to 40% too narrow, by our tests, and can be under half the real one."]}, "run_times": {"this_property": ["Our DFT code, r²SCAN single point (18 atoms, 18 k-points): 29 s on 4 vCPUs (AMD EPYC).", "Our DFT code, r²SCAN single point (18 atoms, 80 k-points): 26 s on 16 vCPUs (AMD EPYC).", "Our DFT code, r²SCAN single point with band energies, 2 runs (18 atoms, 48 k-points): 47 s (bands at 21 k-points) and 56 s (bands at 108 k-points) on 16 vCPUs (AMD EPYC).", "Our DFT code, r²SCAN single point with band energies (18 atoms, 40 k-points, bands at 4 k-points): 43 s on 4 vCPUs (AMD EPYC).", "Our DFT code, HSE06 single point with band energies (18 atoms, 32 k-points, bands at 5 k-points): 5.3 min on 32 vCPUs (AMD EPYC).", "Our DFT code, r²SCAN DFPT Γ-point phonons, permittivity and Born charges with their ground state (18 atoms, 80 k-points, 196-point k-mesh for the density and further k-points of its own for the field's response): 11 min on 16 vCPUs (AMD EPYC).", "pydefect, finite-size charge corrections, 7 runs: 2 s each on 4 vCPUs, summing to 14 s.", "Its runs, timed or not, include those on the perfect crystal, and any on an element, but not those behind its hull of competing phases."]}}